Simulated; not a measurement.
{"formula": "Ba2CaSe3", "space_group": "P-3m1", "property": "spin–orbit splittings at the band edges", "method": {"name": "r²SCAN with spin–orbit coupling", "program": "dft", "known_error": "In our tests on 11 semiconductors with no atom heavier than tellurium, r²SCAN's split-off energies were typically 5% under the measured ones (in Carrier and Wei, arXiv:cond-mat/0403409), while its gaps are usually too narrow, and its spin splittings have had only one test against measurement (Sakano et al., arXiv:1205.3005)."}, "notes": ["The bands, and so the gap, were made self-consistent with spin–orbit coupling, with no atom moved.", "The crystal has an inversion, which with time reversal keeps every level twofold, so no band's spins are split.", "The remaining notes are on the crystal's structure and ground state.", "The gap in r²SCAN+rVV10 is typically 20 to 30% too narrow, by our tests."], "structure": {"cell": {"a": 4.502, "c": 11.091}, "sites": [["Ba", "2d", "1/3", "2/3", 0.322], ["Ca", "1a", 0, 0, 0], ["Se", "1b", 0, 0, 0.5], ["Se", "2d", "1/3", "2/3", 0.856]], "relaxed_in": "r²SCAN+rVV10", "starting_structure": "a calculated one from the Open Quantum Materials Database"}, "values": {"r²SCAN_gap_without_the_coupling_eV": 2.26, "r²SCAN_gap_with_the_coupling_eV": 2.15, "valence_top_at": "Γ", "conduction_bottom_at": "M", "valence_split_off_energy_eV": 0.4, "valence_spin_splitting_meV": 0, "valence_spin_splitting_coefficient_α_eV_Å": 0, "conduction_spin_splitting_meV": 0, "conduction_spin_splitting_coefficient_α_eV_Å": 0}, "ground_state": {"method": "r²SCAN+rVV10", "program": "dft", "energy_above_hull_meV_per_atom": 37, "magnetic_order": "none"}, "notes_on_the_results": {"notes": ["Without the coupling, the valence edge at Γ has three levels within 80 meV. With it, the second pair of levels there lies 60 meV lower than the first, and the third 438 meV lower. That fits one threefold level which the crystal field has split, with a split-off energy of 403 meV, though the levels' orbitals weren't examined.", "Without the coupling, the conduction edge isn't a threefold level that lies clear of the other bands, so it gets no split-off energy."]}, "run_times": {"this_property": ["r²SCAN single point, 2 runs (6 atoms): 6 s (50 k-points) and 9 s (243 k-points) on 4 vCPUs (AMD EPYC).", "r²SCAN single point with band energies, 2 runs (6 atoms, 50 k-points): 8 s (bands at 20 k-points) and 10 s (bands at 52 k-points) on 4 vCPUs (AMD EPYC).", "r²SCAN+SOC single point with band energies (6 atoms, 50 k-points, with a search for the band edges over many further k-points): 9 s on 16 vCPUs (AMD EPYC).", "Together these used 4.6 vCPU-minutes."]}}